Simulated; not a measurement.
{"formula": "CaFeV(P2O7)2", "space_group": "P1", "property": "relaxed structure and formation energy", "method": {"name": "r²SCAN+U (U = 2.5 eV on Fe and 1 eV on V)", "program": "dft", "known_error": "On oxides and halides with a U in our tests, it missed measured formation enthalpies by 0.03 eV per atom and volumes by 1% on average. Its competing phases and elements may have used any of our builds. Put on one zero, their energies agreed within 0.13 meV per atom in nine of ten, but about one magnetic run in fifty ended in another state."}, "notes": ["A learned potential took the relaxation's first steps, and DFT finished it. No distortion of lower symmetry was looked for, except any that an order of spins or orbitals brings, so the crystal may be unstable against one.", "The hull is built from a list of measured and predicted phases of these elements, in the same method. Most of those were relaxed by a learned potential and then loosely by DFT, which in a few left the potential's cell as it was.", "The energies of the metals with a U, and of O₂, F₂ and Cl₂, each have a shift that is fitted to measured formation enthalpies.", "A label such as P1 counts that element's sites, in the structure's order.", "The formation energy is relative to fcc Ca, Fe's fitted energy, V's fitted energy, black P (measured enthalpies usually start from red P or else from white P, which lies higher) and O₂'s fitted energy.", "In our tests on oxides, the gap in r²SCAN with a U missed measured ones by 0.5 eV on average, and was about as often too wide as too narrow.", "r²SCAN+U can choose the wrong magnetic order, or give one to a crystal that really has none."], "caution": "Some of these results are doubtful; see the notes after them.", "structure": {"cell": {"a": 4.924, "b": 7.002, "c": 8.251, "alpha": 89.84, "beta": 89.7, "gamma": 73.68}, "sites": [["Ca", "1a", -0.0051, -0.0014, 0.0004], ["Fe", "1a", 0.5156, 0.1102, 0.6056], ["V", "1a", 0.094, 0.5499, 0.1203], ["P", "1a", 0.0704, 0.9443, 0.3836], ["P", "1a", 0.5534, 0.7282, 0.8765], ["P", "1a", 0.6793, 0.3434, 0.3068], ["P", "1a", 0.9249, 0.3447, 0.789], ["O", "1a", 0.0269, 0.336, 0.9653], ["O", "1a", 0.1428, 0.7835, 0.2549], ["O", "1a", 0.1566, 0.3104, 0.6658], ["O", "1a", 0.3041, 0.6691, 0.9472], ["O", "1a", 0.3299, 0.0016, 0.4351], ["O", "1a", 0.4461, 0.3614, 0.1821], ["O", "1a", 0.4381, 0.9235, 0.7871], ["O", "1a", 0.5876, 0.3324, 0.4792], ["O", "1a", 0.7213, 0.5634, 0.7537], ["O", "1a", 0.751, 0.1939, 0.7853], ["O", "1a", 0.7618, 0.7522, 0.0077], ["O", "1a", 0.8477, 0.4923, 0.2819], ["O", "1a", 0.8775, 0.9244, 0.5207], ["O", "1a", 0.892, 0.1269, 0.2634]], "relaxed_in": "r²SCAN+U (U = 2.5 eV on Fe and 1 eV on V)", "before_relaxation": {"source": "a calculated one from the Alexandria database", "space_group": "P1", "cell": {"a": 4.995, "b": 7.069, "c": 8.369, "alpha": 89.99, "beta": 89.77, "gamma": 73.94}, "sites": [["Ca", "1a", 0, 0, 0], ["Fe", "1a", 0.5146, 0.1111, 0.6054], ["V", "1a", 0.0944, 0.5516, 0.1206], ["P", "1a", 0.0617, 0.9463, 0.3835], ["P", "1a", 0.5587, 0.7289, 0.8758], ["P", "1a", 0.6775, 0.3429, 0.3062], ["P", "1a", 0.9287, 0.3448, 0.7895], ["O", "1a", 0.0262, 0.3366, 0.9658], ["O", "1a", 0.1407, 0.7858, 0.2555], ["O", "1a", 0.1629, 0.3142, 0.6701], ["O", "1a", 0.3107, 0.6735, 0.9495], ["O", "1a", 0.3144, 0.006, 0.4401], ["O", "1a", 0.444, 0.3603, 0.1836], ["O", "1a", 0.4461, 0.9217, 0.7847], ["O", "1a", 0.5882, 0.3306, 0.4778], ["O", "1a", 0.7222, 0.5614, 0.7547], ["O", "1a", 0.7598, 0.1914, 0.7828], ["O", "1a", 0.7692, 0.7541, 0.0043], ["O", "1a", 0.8451, 0.4915, 0.2819], ["O", "1a", 0.864, 0.9233, 0.5155], ["O", "1a", 0.8878, 0.1267, 0.2613]]}}, "values": {"formation_energy_eV_per_atom": -2.549, "energy_above_hull_meV_per_atom": 34, "band_gap_eV": 1.55, "gap_is_direct": true, "least_direct_gap_eV": 1.55, "density_g_per_cm3": 3.01, "volume_Å3_per_atom": 13.0, "magnetic_order": "ferrimagnetic", "kind_of_order_is_decided_in_this_method": false, "net_moment_μB_per_formula_unit": 3.0, "dimensions_of_bonding": 3, "is_polar": true, "nearest_neighbours_Å": {"P–O": 1.49, "V–O": 1.92, "Fe–O": 1.95, "Ca–O": 2.33}, "neighbours": {"Ca": "7 O at 2.33 to 2.73 Å", "Fe": "6 O at 1.95 to 2.09 Å [FeO₆ octahedron, angles 83 to 98°]", "V": "6 O at 1.92 to 2.07 Å [VO₆ octahedron, angles 79 to 100°]", "P1, P2, P3 and P4": "4 O at 1.49 to 1.66 Å", "O1, O2, O4 and O11": "1 P at 1.51 to 1.54 Å, 1 V at 2.05 to 2.07 Å (P–O–V 132 to 157°) and 1 Ca at 2.33 to 2.57 Å", "O3, O5, O8 and O13": "1 P at 1.49 to 1.51 Å and 1 Fe at 1.95 to 2.01 Å (P–O–Fe 131 to 147°)", "O6 and O12": "1 P at 1.52 Å and 1 V at 1.92 to 1.93 Å (P–O–V 137 to 138°)", "O7": "1 P at 1.52 Å, 1 Fe at 2.09 Å (P–O–Fe 145°) and 1 Ca at 2.73 Å", "O9": "2 P at 1.58 and 1.60 Å (130° apart)", "O10": "1 P at 1.54 Å, 1 Fe at 2.07 Å (P–O–Fe 133°) and 1 Ca at 2.35 Å", "O14": "2 P at 1.62 and 1.66 Å (131° apart) and 1 Ca at 2.35 Å"}, "shortest_distances_of_other_pairs_Å": {"Ca–P": 2.92, "Ca–V": 3.2, "Ca–Fe": 3.98}, "lowest_mixture_of_other_formulas": [{"formula": "CaFe2(P2O7)2", "space_group": "P-1", "share_of_atoms": 0.5, "formation_energy_eV_per_atom": -2.476, "structure_is_by_analogy": true}, {"formula": "CaV2(P2O7)2", "space_group": "P-1", "share_of_atoms": 0.5, "formation_energy_eV_per_atom": -2.69, "structure_is_by_analogy": true}], "energy_above_that_mixture_meV_per_atom": 34}, "notes_on_the_results": {"notes": ["Through its 7 O, Ca shares a face with 1 V, edges with 3 P, and corners with 2 Fe, 1 V and 2 P. Through its 6 O, Fe shares corners with 2 Ca and 6 P. Through its 6 O, V shares a face with 1 Ca, and corners with 1 Ca and 6 P. Through their 4 O, P1 and P4 each share an edge with 1 Ca, and corners with 2 Fe, 1 V and 1 P (P–O–P 130 to 131°). Through its 4 O, P2 shares an edge with 1 Ca, and corners with 1 Ca, 1 Fe, 2 V and 1 P (P–O–P 130°). Through its 4 O, P3 shares corners with 1 Ca, 1 Fe, 2 V and 1 P (P–O–P 131°).", "Another structure of this formula, one from the Materials Project in space group P1 too but with its atoms arranged differently, lies 15 meV per atom below the crystal. That structure has a formation energy of −2.564 eV per atom and 12.5 Å³ per atom, and is listed with 21 atoms in its primitive cell. On its own mesh of k-points, that structure's gap is 1.3 eV in r²SCAN+U (a full calculation may find another magnetic order, and a gap that differs by about 1 eV).", "The magnetic order is undecided, since the lowest states are too close to rank with confidence.", "Occupations of the d shells' natural orbitals, out of 1 for each spin, with U = 2.5 eV on Fe and 1 eV on V: Fe, majority 1.00, 0.99 × 4 and minority 0.22, 0.21, 0.09, 0.08, 0.07; V, majority 0.99 × 2, 0.24, 0.19, 0.15 and minority 0.20, 0.18, 0.10, 0.06 × 2.", "The electrons with a U may settle in several states, and this is the lowest that a search found in this cell.", "The band gap is direct, at a point near k = (0.45, −0.22, 0.25). Both edges of the gap belong to the minority spin. The valence bands are as high at the zone-boundary point k = (0.5, 0, 0), to within 0.01 eV. The conduction bands are as low at the zone-boundary point k = (0.5, 0.5, 0), to within 0.01 eV. Here k is in the reciprocal axes of the conventional cell."]}, "run_times": {"relaxation_and_ground_state": ["The learned potential PET-OMat, first guess at the structure, which DFT may not use (21 atoms): 16 s on 4 vCPUs (AMD EPYC).", "r²SCAN+U single point, 29 runs: from 13 s (21 atoms, 36 k-points, spin-polarised, light settings) to 5.2 min (42 atoms, 90 k-points, spin-polarised) on 16 vCPUs, summing to 19 min.", "r²SCAN+U single point, 3 runs (21 atoms, light settings): from 20 s (36 k-points) to 36 s (24 k-points, spin-polarised) on 4 vCPUs (AMD EPYC), summing to 83 s.", "r²SCAN+U search for the lowest filling of the orbitals, 2 runs (21 atoms, 12 k-points, spin-polarised, light settings): 26 to 90 s each on 4 vCPUs (AMD EPYC).", "r²SCAN+U relaxation, 3 runs (21 atoms): from 28 s (36 k-points, 11 steps) to 38 s (36 k-points, spin-polarised, 7 steps) on 16 vCPUs (AMD EPYC), summing to 96 s.", "r²SCAN+U single point with band energies, 3 runs (21 atoms, 180 k-points, spin-polarised): from 54 s (bands at 15 k-points) to 2.3 min (bands at 157 k-points) on 16 vCPUs, summing to 4.4 min.", "Together these used 6.9 vCPU-hours."]}}